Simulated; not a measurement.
{"molecule": "V(SMe)4", "what": "The cross section and rate for the ionisation of tetrakis(methanethiolato)vanadium by electrons, with its polarisability, in the gas", "formula": "C4H12S4V", "ligands": {"SMe": "methanethiolato"}, "about": "Each species is calculated as one molecule in vacuum, in its lowest form found. Molecules are chosen to fill series, and some have never been made.", "series": ["The ions of M(SMe)4, in the gas", "The ions of VX4, in the gas", "The ions of VCl₄₋ₙ(SMe)ₙ, in the gas"], "method": {"structure": "The lowest form found of the neutral, a doublet, from starts that the learned potential OrbMol-v2 proposed. It was relaxed in ωB97X-D3(BJ), in PySCF.", "cross_section": "The binary-encounter-Bethe (BEB) model of Kim and Rudd (Phys. Rev. A 50, 3954), a formula with no fitted constant, on the binding and kinetic energies of Hartree–Fock orbitals from PySCF 2.15.1. Those are in def2-TZVP. The level with the largest share (51%) of the orbital that ωB97X-D3(BJ)'s ion lacks is moved to ωB97M-V's vertical ionisation energy, as is any that lies above that, and the others keep Hartree–Fock's energies, which are often too deep. The rates depend strongly on those levels, so they're rougher than the peak. It's the total over all the ions that a collision gives, but leaves out excitation followed by autoionisation. Orbitals of like energies are listed together. Atoms beyond Ne have that basis uncontracted, and SBKJC core potentials, after Huo and Kim (Chem. Phys. Lett. 319, 576). Ionisation from those cores is left out.", "on_G₀W₀'s_levels": "The same sum, on ωB97X-D3(BJ)'s orbitals in that basis, with their binding energies from PySCF's G₀W₀ (density-fitted, by analytic continuation), and with no level moved. Each estimates a band of the photoelectron spectrum, without spin–orbit coupling, though beyond about 20 eV a real band often breaks up into satellites. Levels that DFT puts deeper than 40 eV only keep DFT's energies, and are marked so. A level's make-up is Löwdin's, in the free atoms' orbitals. Each spin has levels of its own, which only roughly stand for the ion's multiplets.", "dipole_and_polarisability": "ωB97M-V without its VV10 term, in PySCF, with all electrons in x2c-TZVPPall and diffuse functions. The polarisability is the electronic part alone, from the dipole in small static fields."}, "checks_against_measurements": ["On 1 measured peak cross section of a transition metal's compound, BEB on Hartree–Fock's levels is off by 0.30 Å² (2.0%), but that is too few to judge. BEB on G₀W₀'s levels is off by 9.7%.", "The rates, and the cross sections away from the peak, aren't checked.", "On 23 measured first photoelectron bands of transition metals' compounds (mostly closed shells), G₀W₀ is off by a mean of 0.25 eV (2.6%) and at most 0.7 eV, which passes the limit of 5% that was set beforehand. Their deeper levels aren't checked.", "On 16 measured polarisabilities (of hydrides, halides, three metallocenes and OsO4), ωB97M-V is off by a mean of 0.31 Å³ (3.6%), which passes the limit of 6% that was set beforehand, as do its trends. It had no case like this one, so this counts as unchecked."], "doubts": ["Some of these results are doubtful; see the notes after them."], "vertical_ionisation_energy_eV": {"ωB97M-V": 8.03, "PBE0-D3(BJ)": 7.81, "r²SCAN-D4": 7.43, "B2GP-PLYP-D3(BJ)": 6.83}, "Hartree–Fock_orbitals_[binding_eV,kinetic_eV,electrons]": [[8.9, 19.6, 1], [9.4, 19.9, 1], [10.0, 21.2, 2], [10.2, 21.5, 2], [10.5, 25.5, 1], [10.6, 30.5, 1], [10.8, 34.4, 2], [11.0, 25.5, 1], [11.0, 28.4, 2], [11.1, 32.1, 1], [11.6, 21.8, 1], [11.8, 48.1, 1], [13.3, 44.5, 1], [13.5, 29.5, 4], [13.8, 25.7, 3], [15.9, 26.0, 6], [16.2, 39.4, 1], [16.3, 24.5, 9], [16.8, 96.6, 1, "moved to the ionisation energy"], [22.9, 23.9, 7], [23.2, 24.2, 1], [27.9, 24.8, 6], [28.2, 22.5, 2], [55.7, 74.7, 1], [57.2, 75.2, 2], [60.0, 75.5, 2], [61.2, 75.5, 1], [89.9, 41.4, 1], [92.9, 41.5, 1], [306.4, 436.0, 8]], "BEB_cross_section_Å²": {"10 eV": 0.289, "12 eV": 1.99, "15 eV": 5.57, "20 eV": 12.2, "30 eV": 21.2, "50 eV": 28.2, "70 eV": 29.3, "100 eV": 28.0, "200 eV": 21.7, "500 eV": 12.5, "1000 eV": 7.54}, "its_peak": {"eV": 68, "Å²": 29.3}, "BEB_rate_coefficient_for_Maxwellian_electrons_m³_per_s": {"kT = 2 eV": {"value": 1e-15, "with_the_methods'_highest_and_lowest_ionisation_energies": [1e-15, 1.1e-15]}, "kT = 3 eV": {"value": 7.5e-15, "with_the_methods'_highest_and_lowest_ionisation_energies": [7.5e-15, 7.9e-15]}, "kT = 5 eV": {"value": 4.5e-14, "with_the_methods'_highest_and_lowest_ionisation_energies": [4.5e-14, 4.6e-14]}, "kT = 10 eV": {"value": 2.2e-13, "with_the_methods'_highest_and_lowest_ionisation_energies": [2.2e-13, 2.2e-13]}}, "on_G₀W₀'s_levels": {"G₀W₀_levels_[binding_eV,kinetic_eV,electrons,make-up]": [[8.5, 20.1, 2, "94% S 3p"], [8.6, 87.0, 1, "53% V 3d, 31% S 3p"], [9.3, 22.1, 4, "85% S 3p"], [9.8, 34.2, 3, "70% S 3p"], [9.9, 38.6, 3, "65% S 3p, 23% V 3d"], [10.0, 41.4, 1, "63% S 3p, 24% V 3d"], [10.3, 47.4, 2, "52% S 3p, 28% V 3d"], [10.5, 22.6, 1, "74% S 3p"], [12.4, 30.7, 4, "44% S 3p, 32% C 2p"], [12.8, 25.5, 3, "51% S 3p, 33% C 2p"], [13.0, 36.2, 1, "39% S 3p, 27% C 2p"], [14.7, 26.4, 8, "58% C 2p, 33% H 1s"], [15.0, 24.2, 8, "55% C 2p, 30% H 1s"], [19.8, 25.1, 8, "41% S 3s"], [23.9, 24.8, 6, "36% C 2s, 34% S 3s"], [24.0, 22.3, 2, "34% S 3s, 32% C 2s"], [48.3, 73.7, 1, "99% V 3p", "DFT's"], [49.3, 74.1, 2, "99% V 3p", "DFT's"], [50.3, 74.3, 3, "99% V 3p", "DFT's"], [77.3, 40.8, 2, "97% V 3s", "DFT's"], [280.4, 435.6, 8, "99% C 1s", "DFT's"]], "BEB_cross_section_Å²": {"10 eV": 0.771, "12 eV": 3.33, "15 eV": 7.62, "20 eV": 15.4, "30 eV": 25.7, "50 eV": 32.8, "70 eV": 33.7, "100 eV": 32.0, "200 eV": 24.5, "500 eV": 14.0, "1000 eV": 8.41}, "its_peak": {"eV": 66, "Å²": 33.7}, "BEB_rate_coefficient_for_Maxwellian_electrons_m³_per_s": {"kT = 2 eV": 1.6e-15, "kT = 3 eV": 1.1e-14, "kT = 5 eV": 5.9e-14, "kT = 10 eV": 2.7e-13}, "agreement": "Its first level, at 8.45 eV, is 5% above ωB97M-V's vertical ionisation energy. Its peak is 15% above that on Hartree–Fock's levels, and its rate at kT = 3 eV is 43% above theirs."}, "in_ωB97M-V": {"dipole_moment_D": 0.01, "mean_polarisability_Å³": 27.3}, "atoms_in_ωB97X-D3(BJ)_Å": "V 0.000 0.000 0.000; C 0.777 1.175 -2.796; S 1.381 -0.135 -1.694; H 0.832 2.150 -2.293; H -0.263 0.976 -3.088; H 1.413 1.187 -3.691; C -0.688 -1.238 2.793; S 0.544 -1.512 1.488; H -0.495 -1.958 3.600; H -0.604 -0.216 3.185; H -1.701 -1.393 2.397; C -1.946 -2.025 -1.382; S -2.048 -0.350 -0.690; H -1.639 -2.738 -0.605; H -2.940 -2.299 -1.760; H -1.220 -2.052 -2.205; C 1.865 2.095 1.390; S 0.122 1.995 0.894; H 2.516 1.994 0.512; H 2.030 3.075 1.859; H 2.101 1.300 2.110", "notes_on_the_results": {"doubts": ["The double hybrid lies 0.60 eV outside the other functionals' range for the vertical ionisation energy. Either side may be wrong, as where one determinant describes a species badly."]}, "run_times": ["ωB97X-D3(BJ) relaxations of a neutral species, with its vibrations, and its single points in four functionals and with spin–orbit coupling, and its ions at that structure, its Hartree–Fock orbitals and its dipole in small fields, in PySCF (21 atoms): 3,007 s on 8 vCPUs (AMD EPYC).", "ωB97X-D3(BJ) single points of a neutral and its cation, with the neutral's Hartree–Fock orbitals and G0W0 levels, in PySCF (21 atoms): 837 s on 8 vCPUs (Intel Xeon)."]}